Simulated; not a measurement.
{"formula": "TiSn4O10", "space_group": "P-1", "property": "surface energy and band edges", "of": {"face": "(0 1 2)", "terminations": ["5 O, with Ti2Sn3 at 0.91 Å beneath it as cut", "5 O, with 5 Sn at 0.94 Å beneath it as cut"]}, "method": {"name": "r²SCAN on a slab, with HSE06 for the band edges that are marked so", "program": "dft", "known_error": "In our tests on ten faces, ionisation energies were on average 0.4 eV off in HSE06 and 0.8 in r²SCAN, and up to 1.1 and 1.7 too low (MgO), and seven faces' affinities 0.3 and 0.4 eV off on average, and up to 0.9 and 1.2; the surface energy is untested."}, "notes": ["The cut breaks 10.7 Sn–O (2.03 to 2.07 Å) and 2.7 Ti–O (1.99 to 2.00 Å) bonds per nm², for the two new faces together.", "The slab's two sides differ, so its energy and stress are their means, and any pair of numbers is in the order of the terminations.", "The slab is bare and stoichiometric. A learned potential (PET-OMat) chose its cut and starting positions, from which r²SCAN relaxed it, with its middle held. A reconstruction may have been missed.", "The values leave out spin–orbit coupling.", "The remaining notes are on the crystal's structure and ground state.", "The gap in r²SCAN is typically 20 to 30% too narrow, by our tests."], "values": {"mean_surface_energy_J_per_m2": 1.34, "ionisation_energy_eV": [8.05, 8.37], "electron_affinity_eV": [5.44, 5.76], "ionisation_energy_hse06_eV": [8.91, 9.25], "electron_affinity_hse06_eV": [5.21, 5.55], "mean_tensile_surface_stress_averaged_over_directions_N_per_m": 1.5, "outer_atoms_move_out_from_slab_middle_A": [{"O": {"least": 0.05, "greatest": 0.16}}, {"O": 0.14}]}, "structure": {"cell": {"a": 4.732, "b": 5.679, "c": 13.373, "alpha": 78.88, "beta": 89.95, "gamma": 89.94}, "sites": [["Ti", "2i", 0, 0.3982, 0.8014], ["Sn", "1a", 0, 0, 0], ["Sn", "1e", 0.5, 0.5, 0], ["Sn", "2i", 0, 0.7963, 0.6016], ["Sn", "2i", 0.4977, 0.3003, 0.6025], ["Sn", "2i", 0.4998, 0.1015, 0.1995], ["O", "2i", 0.1895, 0.3236, 0.9343], ["O", "2i", 0.1914, 0.5253, 0.3325], ["O", "2i", 0.1911, 0.7026, 0.7435], ["O", "2i", 0.1907, 0.9063, 0.142], ["O", "2i", 0.1909, 0.1184, 0.5399], ["O", "2i", 0.2937, 0.2161, 0.7413], ["O", "2i", 0.2939, 0.4177, 0.1385], ["O", "2i", 0.3067, 0.6175, 0.5387], ["O", "2i", 0.3121, 0.0229, 0.3395], ["O", "2i", 0.3115, 0.8219, 0.9409]], "relaxed_in": "r²SCAN", "starting_structure": "a calculated one from the Materials Project", "slab": {"atoms": 150, "thickness_A": 23.6, "surface_cell": {"a": 4.73, "b": 15.79, "gamma": 90.0}}}, "ground_state": {"method": "r²SCAN", "program": "dft", "energy_above_hull_meV_per_atom": 21, "magnetic_order": "none"}, "run_times": {"this_property": ["The learned potential PET-OMat, first guess at the structure, which DFT may not use (30 atoms): 10 s on 4 vCPUs (AMD EPYC).", "The learned potential PET-OMat, screening and relaxations of candidate slabs, 3 runs (at most 128 atoms): from 2.1 min (1 face) to 14 min (16 faces) on 16 vCPUs (AMD EPYC), summing to 19 min.", "r²SCAN relaxation in a fixed cell, 6 runs (cell with vacuum): from 64 s (90 atoms, 8 k-points, 6 steps) to 2.8 min (180 atoms, 6 k-points, 7 steps) on 16 vCPUs (AMD EPYC), summing to 13 min.", "r²SCAN single point, 13 runs: from 12 s (30 atoms, 60 k-points) to 2.2 min (150 atoms, 10 k-points, cell with vacuum) on 16 vCPUs (AMD EPYC), summing to 12 min.", "r²SCAN single point with band energies, 4 runs: from 8 s (30 atoms, 32 k-points, bands at 1 k-point) to 5.8 min (150 atoms, 10 k-points, bands at 22 k-points, cell with vacuum) on 16 vCPUs (AMD EPYC), summing to 14 min.", "r²SCAN single point with band energies (30 atoms, 24 k-points, bands at 1 k-point): 15 s on 4 vCPUs (AMD EPYC).", "HSE06 single point (30 atoms, 32 k-points): 34 s on 16 vCPUs (AMD EPYC).", "HSE06 single point, 3 runs (cell with vacuum): from 2.2 min (120 atoms, 2 k-points) to 2.5 min (90 atoms, 3 k-points) on 16 vCPUs (AMD EPYC), summing to 7.0 min.", "Together these used 17 vCPU-hours.", "These runs were for 3 cuts of its faces together."]}}